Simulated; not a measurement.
{"formula": "LaNiRhB2C", "space_group": "I-4m2", "property": "plasma frequency and Fermi velocity", "method": {"name": "r²SCAN", "program": "The DFT code and BoltzTraP2 26.3.1", "known_error": "In our tests on 28 metals, its plasma frequencies missed the measured ones by 13% in the median and were mostly too high, most of all in the magnets Fe and FeSn, at 1.7 and 2.6 times the measured."}, "notes": ["BoltzTraP2 interpolated the bands from 625 irreducible k-points. The sums over the Fermi surface are at 300 K, without spin–orbit coupling. The plasma frequency is Drude's, unscreened. All electrons are taken to have one mean free path λ, which isn't calculated. Correlations that make electrons heavier are left out."], "structure": {"cell": {"a": 3.801, "c": 10.21}, "sites": [["La", "2a", 0, 0, 0], ["Ni", "2c", 0, 0.5, 0.25], ["Rh", "2d", 0, 0.5, 0.75], ["B", "4e", 0, 0, 0.3531], ["C", "2b", 0, 0, 0.5]], "relaxed_in": "r²SCAN", "starting_structure": "a calculated one from the Open Quantum Materials Database"}, "values": {"plasma_frequency_eV": 3.92, "rms_fermi_velocity_1e5_m_per_s": 6.58, "resistivity_times_mean_free_path_1e-16_ohm_m2": 22.0, "lowest_plasma_frequency_eV": 3.74, "highest_plasma_frequency_eV": 4.28, "resistivity_times_mean_free_path_along_best_axis_1e-16_ohm_m2": 17.6, "resistivity_times_mean_free_path_along_worst_axis_1e-16_ohm_m2": 25.0}, "ground_state": {"method": "r²SCAN", "program": "dft", "energy_above_hull_meV_per_atom": 0, "magnetic_order": "none"}, "notes_on_the_results": {"notes": ["The plasma frequency is 3.74 eV in the ab plane and 4.28 along c, with a root mean square of 3.92. On their own k-mesh, these sums have 0.17 states per eV and atom at the Fermi level.", "The resistivity times λ is 25.0 × 10⁻¹⁶ Ω m² in the ab plane and 17.6 along c, with a harmonic mean of 22.0."]}, "run_times": {"this_property": ["r²SCAN single point with band energies, 4 runs (6 atoms, 576 k-points): from 14 s (bands at 100 k-points) to 23 s (bands at 320 k-points) on 4 vCPUs (AMD EPYC), summing to 78 s.", "r²SCAN single point with band energies (6 atoms, 576 k-points, bands at 625 k-points): 12 s on 16 vCPUs (AMD EPYC).", "BoltzTraP2, band interpolation and Boltzmann transport, 3 runs (6 atoms, 4 bands): from 7 s (100 irreducible k-points) to 10 s (625 irreducible k-points) on 4 vCPUs (AMD EPYC), summing to 24 s.", "Together these used 10 vCPU-minutes."]}}